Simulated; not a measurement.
{"formula": "Cd4P2I3", "space_group": "Pbca", "property": "relaxed structure and ground state", "method": {"name": "OFR2", "program": "VASP 6.6.1", "in_general": "The crystal is relaxed with density functional theory in VASP, a plane-wave PAW code, using OFR2, a meta-GGA functional that takes the density's Laplacian in place of the orbitals' kinetic energy, with spin. DFT starts from a learned potential's guess (PET-MAD or PET-OMat) where that lies near the starting structure, and from the starting structure too where the guess goes far. A few collinear magnetic orders are tried wherever a moment survives, and the relaxation keeps the starting symmetry unless such an order lowers it. All this is at 0 K, for perfectly ordered crystals, without zero-point energy, spin–orbit coupling, a Hubbard U or long-range dispersion forces. VASP gives the energies, forces and stresses, and our own optimiser moves the atoms and the cell, with the stress corrected for the finite cutoff. In our tests 14 of 17 magnets with up to four atoms gave a result, for 4 to 38 core-hours each, and most larger ones hadn't after three hours on 16 CPUs. Its stress missed its energy's slope by enough to move the volumes of elemental H, Mn and Fe by 4 to 5%, and its forces on Zr were noisy by up to 0.08 eV/Å. Two elements that it doesn't take here converged in it to energies that seem too low by over 0.1 eV per atom, and a compound could do the same.", "caveats": ["Spin–orbit coupling, which is left out, may narrow this gap. In our tests on 207 iodides, pooled over methods from PBE and r²SCAN to hybrids and G₀W₀, it took 0.2 eV off the gap in the median, and up to 0.5.", "In our tests this functional took one or more elements, which it isn't run on, to energies that seem too low by over 0.1 eV per atom. A compound could do the same."]}, "values": {"volume_Å3_per_atom": 28.56, "density_g_per_cm3": 5.77, "formation_energy_eV_per_atom": -0.398, "band_gap_eV": 1.72, "least_direct_gap_eV": 1.72, "magnetic_order": "none"}, "structure": {"cell": {"a": 12.553, "b": 12.944, "c": 12.653}, "sites": [["Cd", "8c", 0.0429, 0.2138, 0.0681], ["Cd", "8c", 0.0869, 0.0633, 0.7914], ["Cd", "8c", 0.0945, 0.5156, 0.9284], ["Cd", "8c", 0.203, 0.5879, 0.5771], ["P", "8c", 0.0534, 0.5469, 0.4509], ["P", "8c", 0.0956, 0.1036, 0.5968], ["I", "8c", 0.0635, 0.7439, 0.6762], ["I", "8c", 0.1846, 0.0769, 0.2457], ["I", "8c", 0.2477, 0.6795, 0.9296]], "relaxed_in": "OFR2", "starting_structure": "a measured one from the Crystallography Open Database", "before_relaxation": {"space_group": "Pbca", "cell": {"a": 12.654, "b": 12.89, "c": 12.725}, "sites": [["Cd", "8c", 0.041, 0.2146, 0.0735], ["Cd", "8c", 0.0881, 0.0579, 0.7902], ["Cd", "8c", 0.0947, 0.5178, 0.9304], ["Cd", "8c", 0.2032, 0.5928, 0.5745], ["P", "8c", 0.0531, 0.5476, 0.452], ["P", "8c", 0.0964, 0.102, 0.5982], ["I", "8c", 0.0631, 0.7485, 0.676], ["I", "8c", 0.1828, 0.0748, 0.247], ["I", "8c", 0.2471, 0.6812, 0.9296]]}}, "measured": ["Measured at an unlisted temperature: a = 12.654 Å, b = 12.890 Å and c = 12.725 Å (Rebbah et al., Acta Crystallographica B, 1980; COD 1001135). The relaxed volume is 0.9% smaller. In the measured cell, the relaxed fractional coordinates put every atom within 0.08 Å of its measured place."], "notes_on_the_results": {"notes": ["Relaxed Cd₄P₂I₃: space group Pbca, 72 atoms in the primitive cell, 28.56 Å³ per atom, 5.77 g/cm³", "Neighbours: Cd1 has 2 P at 2.48 and 2.49 Å (166° apart) and 4 I at 3.19 to 3.54 Å [1 more I at 3.90 Å]. Cd2 has 2 P at 2.51 and 2.52 Å (156° apart) and 3 I (1 at 3.03, 1 at 3.10 and 1 at 3.44 Å) [1 more I at 3.89 Å]. Cd3 has 2 P at 2.63 and 2.66 Å, 2 I at 2.84 and 2.86 Å and 1 Cd at 3.01 Å [CdP₂I₂ tetrahedron, angles 93 to 116°]. Cd4 has 2 P at 2.52 and 2.55 Å (145° apart), 3 I (1 at 2.95, 1 at 3.03 and 1 at 3.59 Å) and 1 Cd at 3.44 Å [1 more P at 3.68 Å]. P1 has 1 P at 2.19 Å and 3 Cd (1 at 2.49, 1 at 2.51 and 1 at 2.52 Å). P2 has 5 Cd at 2.48 to 2.66 Å. I1 has 4 Cd at 2.95 to 3.54 Å. I2 has 4 Cd at 2.84 to 3.44 Å. I3 has 4 Cd (3 at 2.86 to 3.19 and 1 at 3.59 Å).", "Formation energy: −0.398 eV per atom, from hcp Cd (space group P6_3/mmc), black P (space group Cmce; measured enthalpies usually start from red P or else from white P, which lies higher) and solid I₂ (space group Cmce).", "Magnetism: no moments survive from a start with parallel spins.", "Band gap (OFR2): 1.72 eV, direct, at Γ. Spin–orbit coupling, which is left out, may narrow this gap. In our tests on 207 iodides, pooled over methods from PBE and r²SCAN to hybrids and G₀W₀, it took 0.2 eV off the gap in the median, and up to 0.5."]}, "run_times": {"this_calculation": ["The learned potential PET-MAD, first guess at the structure, which DFT may not use (72 atoms): 16 s on 4 vCPUs (AMD EPYC).", "VASP, OFR2 single point (72 atoms, 2 k-points, spin-polarised, light settings): 26 min on 16 vCPUs (AMD EPYC).", "VASP, OFR2 single point (72 atoms, 3×3×3 k-mesh): 50 min on 32 vCPUs (Intel Xeon).", "The learned potential PET-OMat, finite-difference Hessian to precondition DFT's relaxation (72 atoms): 18 s on 4 vCPUs (AMD EPYC).", "VASP, OFR2 relaxation (72 atoms, 2 k-points, 3 steps): 45 min on 16 vCPUs (Intel Xeon).", "VASP, OFR2 single point with band energies (72 atoms, 4 k-points, bands at 43 k-points): 92 min on 32 vCPUs (Intel Xeon).", "Together these used 95 vCPU-hours."]}}